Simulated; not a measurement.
{"formula": "Li14Mn2Se9", "space_group": "P-3", "property": "altermagnetism and spin splitting", "method": {"name": "r²SCAN", "program": "dft", "known_error": "Its classing of a given order agreed with a second analysis for all 137 antiferromagnets in our tests, so it is as sure as the calculated order and structure."}, "notes": ["The remaining notes are on the crystal's structure and ground state.", "r²SCAN can choose the wrong magnetic order, or give one to a crystal that really has none."], "caution": "The crystal's structure or ground state is in some doubt; see the notes after the results.", "values": {"is_altermagnet": false, "largest_spin_moment_within_a_sphere_μB": 4.23}, "structure": {"cell": {"a": 7.396, "c": 10.37}, "sites": [["Li", "2c", 0, 0, 0.2503], ["Li", "6g", 0.0179, 0.3442, 0.0884], ["Li", "6g", 0.0332, 0.6745, 0.4109], ["Mn", "2d", "1/3", "2/3", 0.7453], ["Se", "1a", 0, 0, 0], ["Se", "2d", "1/3", "2/3", 0.9882], ["Se", "6g", 0.0236, 0.6867, 0.6621]], "relaxed_in": "r²SCAN", "starting_structure": "a calculated one from the Alexandria database"}, "ground_state": {"method": "r²SCAN", "program": "dft", "energy_above_hull_meV_per_atom": 11, "magnetic_order": "antiferromagnetic"}, "notes_on_the_results": {"notes": ["In the calculated order, spins are opposed in 2/3 of the Mn–Mn pairs at 6.64 Å and in 1/3 at 6.79 Å. The real crystal's pattern can be another.", "It isn't an altermagnet, since a translation takes one spin's atoms to the other's, which makes the two spins' bands the same at every k-point. None of the orders that were searched is one.", "The remaining notes are on the crystal's structure and ground state.", "Without a U, the gap in r²SCAN of a compound with moments on an open d shell can be several times too narrow."]}}